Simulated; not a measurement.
{"formula": "Cd2Ge2AsP3", "space_group": "C2", "property": "effective masses", "method": {"name": "r²SCAN without spin–orbit coupling or phonons, as the bare bands' conductivity masses, averaged over each edge's carriers at 300 K", "program": "The DFT code and BoltzTraP2 26.3.1", "known_error": "In our tests against HSE06 with spin–orbit coupling, r²SCAN's mean masses were 8% off for the electrons of 12 semiconductors and 13% off for the holes of nine, which were mostly too light."}, "notes": ["A carrier's mass is the harmonic mean over directions.", "The distance to the next band is the least at one k-point, among the states within 0.1 eV of the edge."], "structure": {"cell": {"a": 12.36, "b": 5.795, "c": 5.834, "beta": 117.7}, "sites": [["Cd", "4c", 0.1293, 0, 0.871], ["Ge", "4c", 0.1265, 0.4873, 0.3812], ["As", "2a", 0, 0.7148, 0], ["P", "2b", 0, 0.2734, 0.5], ["P", "4c", 0.2496, 0.2396, 0.2847]], "relaxed_in": "r²SCAN", "starting_structure": "a calculated one from the Open Quantum Materials Database"}, "values": {"electron_mass_mₑ": 0.091, "electron_masses_by_direction_mₑ": {"at 8° from the normal to the bc plane": 0.081, "along b": 0.095, "at 8° from c": 0.099}, "electron_density_of_states_mass_mₑ": 0.084, "effective_density_of_conduction_states_at_300_K_per_cm3": 6.2e+17, "conduction_bottom_at": "Γ", "distance_to_the_next_conduction_band_eV": 0.57, "hole_mass_mₑ": 0.3, "hole_masses_by_direction_mₑ": {"at 18° from the normal to the bc plane": 0.17, "along b": 0.42, "at 18° from c": 0.52}, "hole_density_of_states_mass_mₑ": 0.33, "effective_density_of_valence_states_at_300_K_per_cm3": 4.8e+18, "valence_top_at": "Γ", "distance_to_the_next_valence_band_eV": 0.15}, "ground_state": {"method": "r²SCAN", "program": "dft", "energy_above_hull_meV_per_atom": 3, "magnetic_order": "none"}, "notes_on_the_results": {"notes": ["The remaining notes are on the crystal's structure and ground state.", "At its size, the gap in r²SCAN is typically 20 to 40% too narrow, by our tests, and can be under half the real one."]}, "run_times": {"this_property": ["r²SCAN single point with band energies (8 atoms, 128 k-points, bands at 86 k-points): 29 s on 4 vCPUs (AMD EPYC).", "r²SCAN single point with band energies, 4 runs (8 atoms, 128 k-points): from 12 s (bands at 294 k-points) to 29 s (bands at 320 k-points) on 16 vCPUs, summing to 75 s.", "BoltzTraP2, band interpolation and Boltzmann transport (8 atoms, 5 bands, 602 irreducible k-points): 5 s on 4 vCPUs (Intel Xeon).", "Together these used 22 vCPU-minutes."]}}